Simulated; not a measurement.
{"formula": "FrUSbO6", "space_group": "Imma", "property": "refractive index and optical absorption", "method": {"name": "r²SCAN by independent particles, moved to HSE06's gap, without excitons, local fields, phonons or spin–orbit coupling", "program": "dft", "known_error": "In our tests on 54 crystals with direct gaps over 1.2 eV, it missed the refractive index measured below the gap by 3% on average, while Abbe numbers were about a quarter too high, and absorption near the edge was often only half the measured."}, "notes": ["The onsets share the error of HSE06's gap. In our three tests on gaps that end in an empty f level, HSE06 without spin–orbit coupling lay 0 to 1.1 eV above the measured optical gap.", "Coordinates of k are in the reciprocal axes of the conventional cell.", "The remaining notes are on the crystal's structure and ground state.", "Nearly all the compounds of Fr from which the hull is built are copies of like elements' compounds, so a missing competing phase is likelier than usual.", "Where empty 5f levels set the gap, that in r²SCAN can be far narrower than a hybrid functional's, and we haven't tested it against measurement.", "With spin–orbit coupling a gap in r²SCAN is usually too narrow, so it needn't be nearer the real one than the gap without."], "caution": "Some of these results are doubtful; see the notes after them.", "values": {"refractive_index_at_long_wavelengths": 1.97, "electronic_permittivity": 3.86, "refractive_index_at_589_nm": 2.02, "refractive_index_at_589_nm_by_polarisation": {"along a": 2.01, "along b": 2.03, "along c": 2.01}, "birefringence_at_long_wavelengths": 0.014, "birefringence_at_589_nm": 0.02, "abbe_number": 23, "onset_of_direct_absorption_at_1_per_μm_eV": 4.06, "onset_above_band_gap_eV": 0.76, "onset_of_direct_absorption_at_10_per_μm_eV": 4.26, "direct_absorption_at_589_nm_per_μm": 0, "efficiency_of_an_ideal_solar_cell_0.5_μm_thick_by_direct_absorption_percent": 0.1}, "structure": {"cell": {"a": 7.344, "b": 7.908, "c": 10.81}, "sites": [["Fr", "4e", 0, 0.25, 0.6156], ["U", "4a", 0, 0, 0], ["Sb", "4c", 0.25, 0.25, 0.25], ["O", "4e", 0, 0.25, 0.3143], ["O", "4e", 0, 0.25, 0.9312], ["O", "16j", 0.1952, 0.071, 0.1257]], "relaxed_in": "r²SCAN", "starting_structure": "a guess, made by putting other elements into another crystal's structure, with its cell estimated from like compounds, by learned potentials and a fit to DFT's volumes"}, "ground_state": {"method": "r²SCAN", "program": "dft", "energy_above_hull_meV_per_atom": 0, "magnetic_order": "none"}, "notes_on_the_results": {"notes": ["Every transition is moved up by 1.36 eV, which makes the least direct gap 3.30 eV, as in HSE06. That is also its band gap.", "The transition across r²SCAN's least direct gap, at the zone-boundary point k = (0, 0, 1), is forbidden or nearly so: its Kane energy 2|p|²/m is under 0.01 eV. No transition at that point up to 3.0 eV higher has a mean Kane energy of 1 eV.", "Direct absorption that is under 1 per μm, but can still matter in a thick piece, begins at the least direct gap of 3.30 eV.", "Some polarisation reaches 1 per μm at 4.04 eV, and at 4.13 eV all of them do, a spread of 0.09 eV. By axis, it is first reached at 4.08 eV along a, 4.04 eV along b and 4.13 eV along c.", "Up to 10 eV, the mean ε₂, smoothed by 0.1 eV, has peaks of 2.6 at 5.0 eV, 2.9 at 5.6 eV, 2.9 at 6.6 eV and 3.6 at 7.9 eV.", "With an empty 5f shell, the real absorption can begin far under HSE06's gap. UO₃'s begins about 1 eV under it (Wei et al., Chem. Sci. 16, 6744, 2025), and uranyl salts absorb from 2.5 eV (Skrodzki et al., Sci. Rep. 8, 11629, 2018), though our HSE06 gives UO₂F₂ a gap of 5.0 eV. If p, d or f levels of uranium and Sb form a band edge, spin–orbit coupling mixes them, which can brighten a weak or forbidden transition, though not one that parity forbids, and can shrink the spread between polarisations. r²SCAN misplaces the f levels of uranium, so the transitions from or to them are unreliable.", "Spin–orbit coupling, which is left out, narrows the least direct gap by 0.09 eV, and may move the onsets by as much."]}, "run_times": {"this_property": ["HSE06 single point with band energies (18 atoms, 3×3×3 k-mesh, bands at 6 k-points): 2.9 min on 32 vCPUs (Intel Xeon).", "r²SCAN single point with independent-particle optics, 2 runs (18 atoms, 72 k-points): 43 s (1 k-point for the optics, 52 empty bands) and 12 min (87 empty bands, k·p interpolation between the k-points) on 4 vCPUs (Intel Xeon).", "Together these used 2.4 vCPU-hours."]}}